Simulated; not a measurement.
{"formula": "Ba(OH)Br", "space_group": "Pnma", "property": "point defect", "of": {"defect": "H vacancy"}, "method": {"name": "HSE06 supercell at one k-point, with the atoms held where r²SCAN left them after a search in PBEsol, and corrected for its size", "program": "VASP 6.6.1, with our DFT code for the band gap and the permittivities, and pydefect 0.10.1 for the correction"}, "notes": ["Charges from +1 to −1 were calculated, in a supercell of 64 atoms whose images lie 11.6 Å apart. There, at one mean-value k-point, away from Γ, VASP relaxed seven defect structures with PBEsol, and then, with r²SCAN, the best at each charge that the defect held. A relaxation stops, often at its first step in the second functional, once it is predicted to gain under 4 meV more in the first or 8 meV in the second, and that gain is counted. One that runs out of steps may have up to 50 meV left. The size correction (after Kumagai and Oba) uses a static permittivity of 7.3 to 12.3 by axis.", "Each charge's spin was chosen at a k-point that splits degenerate levels, and in PBEsol unless another came close there, so a higher one may be the true one. Only the nearest neighbours are listed, so longer bonds may be left out.", "The remaining notes are on the crystal's structure and ground state.", "The gap in r²SCAN is typically 20 to 30% too narrow, by our tests."], "caution": "Some of these results are doubtful; see the notes after them.", "values": {"host_band_gap_eV": 5.75, "stable_charges": [1, 0, -1], "transition_levels": [{"charges": "+1/0", "above_valence_band_eV": 0.57, "below_conduction_band_eV": 5.17}, {"charges": "0/-1", "above_valence_band_eV": 2.29, "below_conduction_band_eV": 3.46}]}, "structure": {"cell": {"a": 7.606, "b": 4.391, "c": 10.523}, "sites": [["Ba", "4c", 0.1966, 0.25, 0.0919], ["O", "4c", 0.3612, 0.25, 0.4624], ["H", "4c", 0.2645, 0.25, 0.4032], ["Br", "4c", 0.4654, 0.25, 0.8227]], "relaxed_in": "r²SCAN", "starting_structure": "a calculated one from the Materials Project"}, "ground_state": {"method": "r²SCAN", "program": "our DFT code", "energy_above_hull_meV_per_atom": 0, "magnetic_order": "none"}, "notes_on_the_results": {"notes": ["VASP then ran HSE06 on three of the defect's structures and on the perfect cell, with the atoms held. Those are the states that were stable in r²SCAN or might become so, and the hybrid hasn't tested any other charge. The valence-band top is the perfect cell's highest level, moved by r²SCAN's step from its k-point to the true top, and the gap of 5.7 eV is HSE06's by our DFT code.", "As the Fermi level rises through the gap, the defect's charge goes from +1 to 0, then −1. (+1/0) lies 0.57 eV above the valence-band top and 5.17 eV below the conduction-band bottom. (0/−1) lies 2.29 eV above the valence-band top and 3.46 eV below the conduction-band bottom.", "Counting from the valence-band top, the study from r²SCAN's energies, in the same gap, has (+1/0) at 0.77 eV; (0/−1) at 2.21 eV.", "At a charge of −1, its nearest O (at first 0.96 Å away) moves about 0.25 Å inwards. At a charge of 0, with one unpaired electron and 94% of the atoms' spin on one O, its nearest O (at first 0.96 Å away) moves about 0.05 Å inwards. At a charge of +1, with two unpaired electrons and 66% of the atoms' spin on one O, one H atom nearby moves 1.0 Å towards the site, and then has 1 O at 0.98 Å, while one other H atom moves 0.9 Å towards the site.", "In the study in r²SCAN, the last hole at a charge of +1 is bound hardly more deeply, if at all, than one that traps itself in the perfect crystal, which gains 1.10 eV with its self-interaction avoided. So it may belong or pass to the host, and that charge may not be stable. HSE06 often makes so wide a gap too narrow, by a few tenths of an eV or, in the widest, by over 2 eV, so levels may lie further from one edge or both than is given, and one just inside the true gap may be missed."], "on_the_method": {"known_error": "This sort of defect wasn't checked systematically, but donors' levels deeper than 0.1 eV were 0.3 eV from measured ones on average, and anion vacancies' 0.5 eV."}}, "run_times": {"this_property": ["Our DFT code, r²SCAN single point (16 atoms, 36 k-points): 8 s on 4 vCPUs (AMD EPYC).", "Our DFT code, HSE06 single point (16 atoms, 20 k-points): 41 s on 16 vCPUs (AMD EPYC).", "Our DFT code, r²SCAN single point with band energies (16 atoms, 72 k-points, bands at 4 k-points): 14 s on 4 vCPUs (AMD EPYC).", "Our DFT code, r²SCAN DFPT Γ-point phonons, permittivity and Born charges with their ground state (16 atoms, 36 k-points, further k-points of its own for the field's response): 35 s on 16 vCPUs (AMD EPYC).", "pydefect, finite-size charge corrections, 8 runs: 2 to 3 s each on 4 vCPUs, summing to 17 s.", "Its runs, timed or not, include those on the perfect crystal, and the semilocal search for the defect's structures."]}}